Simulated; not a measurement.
{"series": "On α-AlF₃(11-20), a reagent hands one CH₃ to one Al atom, and leaves with one of the surface's halogen atoms", "what_changes": "the reagent", "about": "These values are gathered from the members' own records, and the series may have further members that aren't given here. A pair of members is compared in the methods that have both. The methods disagree on it if two put it in opposite orders, each by more than any stated margin, and it's otherwise too close to tell if one is within that margin. Signs are counted likewise. A percentage is null where the mean size is within the margin. Agreement between methods doesn't show that they're right.", "quantities": [{"quantity": "the barrier from the lowest earlier minimum on the surface to the saddle, in eV", "methods_and_checks": ["A model of a step in thermal atomic layer etching. Materials and reagents are varied systematically, so this pair needn't be a known or workable etch. A star marks what is bound to the surface. Each gas is the one written molecule, though some would condense or form dimers, as those of Al and Ga do strongly. Plane-wave PAW DFT on slabs in the DFT code, with no zero-point terms. A learned potential proposed the structures, r²SCAN+rVV10 converged them, and any other method is a single point on those. This sort missed our check against the temperatures at which chlorosilanes begin to exchange Cl for F on fluoride powders, which tests only an order. Over 14 cases, the path's highest point over the free reagent in r²SCAN+rVV10 put 16 of 22 like pairs (73%) in the measured order, where the mark was 75% and chance gives 50%. No other reagent or sort of surface was tested. Si(CH₃)₄, which doesn't react, lay above SiCl₄ on 5 of the 5 fluorides that have both values, where the mark was 5 of 6. No single step's measured barrier was found. RPBE has no dispersion term, so can put a state that dispersion binds, as it does a large adsorbed molecule, far too high. The methods' agreement is therefore also counted without it. A search with twice the effort and another seed led DFT to a highest saddle or a product over 0.1 eV lower in 8 of 28 repeated cases (by up to 1.19 eV), and to another sort of outcome in 3. On bare oxides alone, it found a lower one in 4 of 7. "], "members": [{"member": "Al(CH₃)₃", "note": "F* + Al(CH₃)₃ → CH₃* + AlF(CH₃)₂. Al goes to a terminal F of the same Al atom. The Al–F bond is already made at the path's start, and its forming may have a barrier. In r²SCAN+rVV10 this path's own products lie 1.5 eV above the saddle.", "r²SCAN+rVV10": 0.31, "HSE06-D3(BJ)": 0.26, "rev-vdW-DF2": 0.21, "RPBE": 0.13, "ωB97M-V": 0.25}, {"member": "AlCl(CH₃)₂", "note": "F* + AlCl(CH₃)₂ → CH₃* + AlFCl(CH₃). Al goes to a terminal F of the same Al atom. The Al–F bond is already made at the path's start, and its forming may have a barrier. In r²SCAN+rVV10 this path's own products lie 1.8 eV above the saddle.", "r²SCAN+rVV10": 0.44, "HSE06-D3(BJ)": 0.48, "rev-vdW-DF2": 0.42, "RPBE": 0.54, "ωB97M-V": 0.38}, {"member": "B(CH₃)₃", "note": "F* + B(CH₃)₃ → CH₃* + BF(CH₃)₂. B goes to a terminal F of the same Al atom. The B–F bond forms before the path's start. A rough scan in DFT found no higher saddle on the way into that adduct. In r²SCAN+rVV10 this path's own products lie 0.5 eV above the saddle.", "r²SCAN+rVV10": 0.47, "HSE06-D3(BJ)": 0.39, "rev-vdW-DF2": 0.39, "RPBE": 0.24, "ωB97M-V": 0.43}, {"member": "Si(CH₃)₄", "note": "F* + Si(CH₃)₄ → CH₃* + SiF(CH₃)₃. Si goes to a terminal F of the same Al atom.", "r²SCAN+rVV10": 1.09, "HSE06-D3(BJ)": 1.17, "rev-vdW-DF2": 1.07, "RPBE": 1.47, "ωB97M-V": 1.07}], "agreement": {"margin": 0.03, "all methods but RPBE": {"on_each_member's_sign": {"agree": 4, "disagree": 0}, "on_each_pair's_order": {"agree": 5, "disagree": 1}}, "all methods": {"on_each_member's_sign": {"agree": 4, "disagree": 0}, "on_each_pair's_order": {"agree": 5, "disagree": 1}}, "HSE06-D3(BJ) against r²SCAN+rVV10": {"on_each_member's_sign": {"agree": 4, "disagree": 0}, "on_each_pair's_order": {"agree": 5, "disagree": 0, "too_close_to_tell": 1}, "mean_difference": -0.0025, "mean_absolute_difference_as_percent_of_the_mean_size": 10.8, "mean_absolute_difference_in_changes_between_members_as_percent_of_their_mean_size": 24.1}, "rev-vdW-DF2 against r²SCAN+rVV10": {"on_each_member's_sign": {"agree": 4, "disagree": 0}, "on_each_pair's_order": {"agree": 5, "disagree": 0, "too_close_to_tell": 1}, "mean_difference": -0.055, "mean_absolute_difference_as_percent_of_the_mean_size": 9.5, "mean_absolute_difference_in_changes_between_members_as_percent_of_their_mean_size": 12.7}, "ωB97M-V against r²SCAN+rVV10": {"on_each_member's_sign": {"agree": 4, "disagree": 0}, "on_each_pair's_order": {"agree": 5, "disagree": 0, "too_close_to_tell": 1}, "mean_difference": -0.045, "mean_absolute_difference_as_percent_of_the_mean_size": 7.8, "mean_absolute_difference_in_changes_between_members_as_percent_of_their_mean_size": 5.9}, "RPBE against r²SCAN+rVV10": {"on_each_member's_sign": {"agree": 4, "disagree": 0}, "on_each_pair's_order": {"agree": 5, "disagree": 0, "too_close_to_tell": 1}, "mean_difference": 0.0175, "mean_absolute_difference_as_percent_of_the_mean_size": 38.5, "mean_absolute_difference_in_changes_between_members_as_percent_of_their_mean_size": 89.0}}}, {"quantity": "the largest rise on the whole way from the reactants to the products, any desorption included, in eV", "methods_and_checks": ["A model of a step in thermal atomic layer etching. Materials and reagents are varied systematically, so this pair needn't be a known or workable etch. A star marks what is bound to the surface. Each gas is the one written molecule, though some would condense or form dimers, as those of Al and Ga do strongly. Plane-wave PAW DFT on slabs in the DFT code, with no zero-point terms. A learned potential proposed the structures, r²SCAN+rVV10 converged them, and any other method is a single point on those. This sort missed our check against the temperatures at which chlorosilanes begin to exchange Cl for F on fluoride powders, which tests only an order. Over 14 cases, the path's highest point over the free reagent in r²SCAN+rVV10 put 16 of 22 like pairs (73%) in the measured order, where the mark was 75% and chance gives 50%. No other reagent or sort of surface was tested. Si(CH₃)₄, which doesn't react, lay above SiCl₄ on 5 of the 5 fluorides that have both values, where the mark was 5 of 6. No single step's measured barrier was found. RPBE has no dispersion term, so can put a state that dispersion binds, as it does a large adsorbed molecule, far too high. The methods' agreement is therefore also counted without it. A search with twice the effort and another seed led DFT to a highest saddle or a product over 0.1 eV lower in 8 of 28 repeated cases (by up to 1.19 eV), and to another sort of outcome in 3. On bare oxides alone, it found a lower one in 4 of 7. "], "members": [{"member": "Al(CH₃)₃", "note": "F* + Al(CH₃)₃ → CH₃* + AlF(CH₃)₂. Al goes to a terminal F of the same Al atom. The Al–F bond is already made at the path's start, and its forming may have a barrier. In r²SCAN+rVV10 this path's own products lie 1.5 eV above the saddle. In r²SCAN+rVV10 it is the leaving molecule's desorption (with any later settling of the surface), after the exchange, from the most strongly bound state that a separate search found, into which no path was calculated. Along the path alone it's 1.91 eV.", "r²SCAN+rVV10": 2.49, "HSE06-D3(BJ)": 2.33, "rev-vdW-DF2": 2.1, "RPBE": 1.21, "ωB97M-V": 2.39}, {"member": "AlCl(CH₃)₂", "note": "F* + AlCl(CH₃)₂ → CH₃* + AlFCl(CH₃). Al goes to a terminal F of the same Al atom. The Al–F bond is already made at the path's start, and its forming may have a barrier. In r²SCAN+rVV10 this path's own products lie 1.8 eV above the saddle. In r²SCAN+rVV10 it is the leaving molecule's desorption (with any later settling of the surface), after the exchange, from the most strongly bound state that a separate search found, into which no path was calculated. Along the path alone it's 2.47 eV.", "r²SCAN+rVV10": 3.06, "HSE06-D3(BJ)": 2.85, "rev-vdW-DF2": 2.56, "RPBE": 1.55, "ωB97M-V": 2.95}, {"member": "B(CH₃)₃", "note": "F* + B(CH₃)₃ → CH₃* + BF(CH₃)₂. B goes to a terminal F of the same Al atom. The B–F bond forms before the path's start. A rough scan in DFT found no higher saddle on the way into that adduct. In r²SCAN+rVV10 this path's own products lie 0.5 eV above the saddle. In r²SCAN+rVV10 it is the leaving molecule's desorption (with any later settling of the surface), after the exchange, from the most strongly bound state that a separate search found, into which no path was calculated. Along the path alone it's 0.98 eV.", "r²SCAN+rVV10": 1.24, "HSE06-D3(BJ)": 1.04, "rev-vdW-DF2": 0.97, "RPBE": 0.74, "ωB97M-V": 1.18}, {"member": "Si(CH₃)₄", "note": "F* + Si(CH₃)₄ → CH₃* + SiF(CH₃)₃. Si goes to a terminal F of the same Al atom. In r²SCAN+rVV10 it is the leaving molecule's desorption (with any later settling of the surface), after the exchange, from the most strongly bound state that a separate search found, into which no path was calculated. Along the path alone it's 1.09 eV.", "r²SCAN+rVV10": 1.5, "HSE06-D3(BJ)": 1.43, "rev-vdW-DF2": 1.29, "RPBE": 1.64, "ωB97M-V": 1.48}], "agreement": {"margin": 0.03, "all methods but RPBE": {"on_each_member's_sign": {"agree": 4, "disagree": 0}, "on_each_pair's_order": {"agree": 6, "disagree": 0}}, "all methods": {"on_each_member's_sign": {"agree": 4, "disagree": 0}, "on_each_pair's_order": {"agree": 4, "disagree": 2}}, "HSE06-D3(BJ) against r²SCAN+rVV10": {"on_each_member's_sign": {"agree": 4, "disagree": 0}, "on_each_pair's_order": {"agree": 6, "disagree": 0}, "mean_difference": -0.16, "mean_absolute_difference_as_percent_of_the_mean_size": 7.7, "mean_absolute_difference_in_changes_between_members_as_percent_of_their_mean_size": 7.1}, "rev-vdW-DF2 against r²SCAN+rVV10": {"on_each_member's_sign": {"agree": 4, "disagree": 0}, "on_each_pair's_order": {"agree": 6, "disagree": 0}, "mean_difference": -0.343, "mean_absolute_difference_as_percent_of_the_mean_size": 16.5, "mean_absolute_difference_in_changes_between_members_as_percent_of_their_mean_size": 15.3}, "ωB97M-V against r²SCAN+rVV10": {"on_each_member's_sign": {"agree": 4, "disagree": 0}, "on_each_pair's_order": {"agree": 6, "disagree": 0}, "mean_difference": -0.0725, "mean_absolute_difference_as_percent_of_the_mean_size": 3.5, "mean_absolute_difference_in_changes_between_members_as_percent_of_their_mean_size": 4.8}, "RPBE against r²SCAN+rVV10": {"on_each_member's_sign": {"agree": 4, "disagree": 0}, "on_each_pair's_order": {"agree": 4, "disagree": 2}, "mean_difference": -0.788, "mean_absolute_difference_as_percent_of_the_mean_size": 41.4, "mean_absolute_difference_in_changes_between_members_as_percent_of_their_mean_size": 88.8}}}, {"quantity": "the saddle's energy from the gas, in eV", "methods_and_checks": ["A model of a step in thermal atomic layer etching. Materials and reagents are varied systematically, so this pair needn't be a known or workable etch. A star marks what is bound to the surface. Each gas is the one written molecule, though some would condense or form dimers, as those of Al and Ga do strongly. Plane-wave PAW DFT on slabs in the DFT code, with no zero-point terms. A learned potential proposed the structures, r²SCAN+rVV10 converged them, and any other method is a single point on those. This sort missed our check against the temperatures at which chlorosilanes begin to exchange Cl for F on fluoride powders, which tests only an order. Over 14 cases, the path's highest point over the free reagent in r²SCAN+rVV10 put 16 of 22 like pairs (73%) in the measured order, where the mark was 75% and chance gives 50%. No other reagent or sort of surface was tested. Si(CH₃)₄, which doesn't react, lay above SiCl₄ on 5 of the 5 fluorides that have both values, where the mark was 5 of 6. No single step's measured barrier was found. RPBE has no dispersion term, so can put a state that dispersion binds, as it does a large adsorbed molecule, far too high. The methods' agreement is therefore also counted without it. A search with twice the effort and another seed led DFT to a highest saddle or a product over 0.1 eV lower in 8 of 28 repeated cases (by up to 1.19 eV), and to another sort of outcome in 3. On bare oxides alone, it found a lower one in 4 of 7. "], "members": [{"member": "Al(CH₃)₃", "note": "F* + Al(CH₃)₃ → CH₃* + AlF(CH₃)₂. Al goes to a terminal F of the same Al atom. The Al–F bond is already made at the path's start, and its forming may have a barrier. In r²SCAN+rVV10 this path's own products lie 1.5 eV above the saddle.", "r²SCAN+rVV10": -1.78, "HSE06-D3(BJ)": -1.67, "rev-vdW-DF2": -1.5, "RPBE": -0.53, "ωB97M-V": -1.73}, {"member": "AlCl(CH₃)₂", "note": "F* + AlCl(CH₃)₂ → CH₃* + AlFCl(CH₃). Al goes to a terminal F of the same Al atom. The Al–F bond is already made at the path's start, and its forming may have a barrier. In r²SCAN+rVV10 this path's own products lie 1.8 eV above the saddle.", "r²SCAN+rVV10": -1.96, "HSE06-D3(BJ)": -1.77, "rev-vdW-DF2": -1.58, "RPBE": -0.4, "ωB97M-V": -1.9}, {"member": "B(CH₃)₃", "note": "F* + B(CH₃)₃ → CH₃* + BF(CH₃)₂. B goes to a terminal F of the same Al atom. The B–F bond forms before the path's start. A rough scan in DFT found no higher saddle on the way into that adduct. In r²SCAN+rVV10 this path's own products lie 0.5 eV above the saddle.", "r²SCAN+rVV10": -0.29, "HSE06-D3(BJ)": -0.19, "rev-vdW-DF2": -0.12, "RPBE": 0.74, "ωB97M-V": -0.25}, {"member": "Si(CH₃)₄", "note": "F* + Si(CH₃)₄ → CH₃* + SiF(CH₃)₃. Si goes to a terminal F of the same Al atom.", "r²SCAN+rVV10": 0.4, "HSE06-D3(BJ)": 0.51, "rev-vdW-DF2": 0.56, "RPBE": 1.64, "ωB97M-V": 0.43}], "agreement": {"margin": 0.03, "all methods but RPBE": {"on_each_member's_sign": {"agree": 4, "disagree": 0}, "on_each_pair's_order": {"agree": 6, "disagree": 0}}, "all methods": {"on_each_member's_sign": {"agree": 3, "disagree": 1}, "on_each_pair's_order": {"agree": 5, "disagree": 1}}, "HSE06-D3(BJ) against r²SCAN+rVV10": {"on_each_member's_sign": {"agree": 4, "disagree": 0}, "on_each_pair's_order": {"agree": 6, "disagree": 0}, "mean_difference": 0.128, "mean_absolute_difference_as_percent_of_the_mean_size": 11.5, "mean_absolute_difference_in_changes_between_members_as_percent_of_their_mean_size": 3.2}, "rev-vdW-DF2 against r²SCAN+rVV10": {"on_each_member's_sign": {"agree": 4, "disagree": 0}, "on_each_pair's_order": {"agree": 6, "disagree": 0}, "mean_difference": 0.247, "mean_absolute_difference_as_percent_of_the_mean_size": 22.3, "mean_absolute_difference_in_changes_between_members_as_percent_of_their_mean_size": 9.0}, "ωB97M-V against r²SCAN+rVV10": {"on_each_member's_sign": {"agree": 4, "disagree": 0}, "on_each_pair's_order": {"agree": 6, "disagree": 0}, "mean_difference": 0.045, "mean_absolute_difference_as_percent_of_the_mean_size": 4.1, "mean_absolute_difference_in_changes_between_members_as_percent_of_their_mean_size": 1.2}, "RPBE against r²SCAN+rVV10": {"on_each_member's_sign": {"agree": 3, "disagree": 1}, "on_each_pair's_order": {"agree": 5, "disagree": 1}, "mean_difference": 1.27, "mean_absolute_difference_as_percent_of_the_mean_size": 114.7, "mean_absolute_difference_in_changes_between_members_as_percent_of_their_mean_size": 18.7}}}, {"quantity": "the adsorption energy, in eV", "methods_and_checks": ["A model of a step in thermal atomic layer etching. Materials and reagents are varied systematically, so this pair needn't be a known or workable etch. A star marks what is bound to the surface. Each gas is the one written molecule, though some would condense or form dimers, as those of Al and Ga do strongly. Plane-wave PAW DFT on slabs in the DFT code, with no zero-point terms. A learned potential proposed the structures, r²SCAN+rVV10 converged them, and any other method is a single point on those. This sort missed our check against the temperatures at which chlorosilanes begin to exchange Cl for F on fluoride powders, which tests only an order. Over 14 cases, the path's highest point over the free reagent in r²SCAN+rVV10 put 16 of 22 like pairs (73%) in the measured order, where the mark was 75% and chance gives 50%. No other reagent or sort of surface was tested. Si(CH₃)₄, which doesn't react, lay above SiCl₄ on 5 of the 5 fluorides that have both values, where the mark was 5 of 6. No single step's measured barrier was found. RPBE has no dispersion term, so can put a state that dispersion binds, as it does a large adsorbed molecule, far too high. The methods' agreement is therefore also counted without it. A search with twice the effort and another seed led DFT to a highest saddle or a product over 0.1 eV lower in 8 of 28 repeated cases (by up to 1.19 eV), and to another sort of outcome in 3. On bare oxides alone, it found a lower one in 4 of 7. "], "members": [{"member": "Al(CH₃)₃", "note": "F* + Al(CH₃)₃ → CH₃* + AlF(CH₃)₂. The gas is bound as an adduct, by its Al to the surface's F.", "r²SCAN+rVV10": -2.09, "HSE06-D3(BJ)": -1.93, "rev-vdW-DF2": -1.71, "RPBE": -0.66, "ωB97M-V": -1.98}, {"member": "AlCl(CH₃)₂", "note": "F* + AlCl(CH₃)₂ → CH₃* + AlFCl(CH₃). The gas is bound as an adduct, by its Al to the surface's F.", "r²SCAN+rVV10": -2.4, "HSE06-D3(BJ)": -2.26, "rev-vdW-DF2": -2.0, "RPBE": -0.94, "ωB97M-V": -2.29}, {"member": "B(CH₃)₃", "note": "F* + B(CH₃)₃ → CH₃* + BF(CH₃)₂. The gas is bound as an adduct, by its B to the surface's F.", "r²SCAN+rVV10": -0.75, "HSE06-D3(BJ)": -0.59, "rev-vdW-DF2": -0.51, "RPBE": 0.51, "ωB97M-V": -0.69}, {"member": "Si(CH₃)₄", "note": "F* + Si(CH₃)₄ → CH₃* + SiF(CH₃)₃.", "r²SCAN+rVV10": -0.68, "HSE06-D3(BJ)": -0.66, "rev-vdW-DF2": -0.51, "RPBE": 0.17, "ωB97M-V": -0.65}], "agreement": {"margin": 0.03, "all methods but RPBE": {"on_each_member's_sign": {"agree": 4, "disagree": 0}, "on_each_pair's_order": {"agree": 5, "disagree": 1}}, "all methods": {"on_each_member's_sign": {"agree": 2, "disagree": 2}, "on_each_pair's_order": {"agree": 5, "disagree": 1}}, "HSE06-D3(BJ) against r²SCAN+rVV10": {"on_each_member's_sign": {"agree": 4, "disagree": 0}, "on_each_pair's_order": {"agree": 5, "disagree": 1}, "mean_difference": 0.12, "mean_absolute_difference_as_percent_of_the_mean_size": 8.1, "mean_absolute_difference_in_changes_between_members_as_percent_of_their_mean_size": 6.8}, "rev-vdW-DF2 against r²SCAN+rVV10": {"on_each_member's_sign": {"agree": 4, "disagree": 0}, "on_each_pair's_order": {"agree": 5, "disagree": 0, "too_close_to_tell": 1}, "mean_difference": 0.297, "mean_absolute_difference_as_percent_of_the_mean_size": 20.1, "mean_absolute_difference_in_changes_between_members_as_percent_of_their_mean_size": 12.8}, "ωB97M-V against r²SCAN+rVV10": {"on_each_member's_sign": {"agree": 4, "disagree": 0}, "on_each_pair's_order": {"agree": 6, "disagree": 0}, "mean_difference": 0.0775, "mean_absolute_difference_as_percent_of_the_mean_size": 5.2, "mean_absolute_difference_in_changes_between_members_as_percent_of_their_mean_size": 4.5}, "RPBE against r²SCAN+rVV10": {"on_each_member's_sign": {"agree": 2, "disagree": 2}, "on_each_pair's_order": {"agree": 5, "disagree": 1}, "mean_difference": 1.25, "mean_absolute_difference_as_percent_of_the_mean_size": 84.5, "mean_absolute_difference_in_changes_between_members_as_percent_of_their_mean_size": 30.8}}}, {"quantity": "the reaction energy, in eV", "methods_and_checks": ["A model of a step in thermal atomic layer etching. Materials and reagents are varied systematically, so this pair needn't be a known or workable etch. A star marks what is bound to the surface. Each gas is the one written molecule, though some would condense or form dimers, as those of Al and Ga do strongly. Plane-wave PAW DFT on slabs in the DFT code, with no zero-point terms. A learned potential proposed the structures, r²SCAN+rVV10 converged them, and any other method is a single point on those. This sort missed our check against the temperatures at which chlorosilanes begin to exchange Cl for F on fluoride powders, which tests only an order. Over 14 cases, the path's highest point over the free reagent in r²SCAN+rVV10 put 16 of 22 like pairs (73%) in the measured order, where the mark was 75% and chance gives 50%. No other reagent or sort of surface was tested. Si(CH₃)₄, which doesn't react, lay above SiCl₄ on 5 of the 5 fluorides that have both values, where the mark was 5 of 6. No single step's measured barrier was found. RPBE has no dispersion term, so can put a state that dispersion binds, as it does a large adsorbed molecule, far too high. The methods' agreement is therefore also counted without it. A search with twice the effort and another seed led DFT to a highest saddle or a product over 0.1 eV lower in 8 of 28 repeated cases (by up to 1.19 eV), and to another sort of outcome in 3. On bare oxides alone, it found a lower one in 4 of 7. "], "members": [{"member": "Al(CH₃)₃", "note": "F* + Al(CH₃)₃ → CH₃* + AlF(CH₃)₂.", "r²SCAN+rVV10": -0.3, "HSE06-D3(BJ)": -0.32, "rev-vdW-DF2": -0.35, "RPBE": -0.22, "ωB97M-V": -0.34}, {"member": "AlCl(CH₃)₂", "note": "F* + AlCl(CH₃)₂ → CH₃* + AlFCl(CH₃).", "r²SCAN+rVV10": -0.14, "HSE06-D3(BJ)": -0.16, "rev-vdW-DF2": -0.18, "RPBE": -0.05, "ωB97M-V": -0.17}, {"member": "B(CH₃)₃", "note": "F* + B(CH₃)₃ → CH₃* + BF(CH₃)₂.", "r²SCAN+rVV10": 0.23, "HSE06-D3(BJ)": 0.17, "rev-vdW-DF2": 0.18, "RPBE": 0.27, "ωB97M-V": 0.17}, {"member": "Si(CH₃)₄", "note": "F* + Si(CH₃)₄ → CH₃* + SiF(CH₃)₃.", "r²SCAN+rVV10": 0.18, "HSE06-D3(BJ)": 0.16, "rev-vdW-DF2": 0.16, "RPBE": 0.26, "ωB97M-V": 0.14}], "agreement": {"margin": 0.03, "all methods but RPBE": {"on_each_member's_sign": {"agree": 4, "disagree": 0}, "on_each_pair's_order": {"agree": 5, "disagree": 0, "too_close_to_tell": 1}}, "all methods": {"on_each_member's_sign": {"agree": 4, "disagree": 0}, "on_each_pair's_order": {"agree": 5, "disagree": 0, "too_close_to_tell": 1}}, "HSE06-D3(BJ) against r²SCAN+rVV10": {"on_each_member's_sign": {"agree": 4, "disagree": 0}, "on_each_pair's_order": {"agree": 5, "disagree": 0, "too_close_to_tell": 1}, "mean_difference": -0.03, "mean_absolute_difference_as_percent_of_the_mean_size": 14.1, "mean_absolute_difference_in_changes_between_members_as_percent_of_their_mean_size": 6.3}, "rev-vdW-DF2 against r²SCAN+rVV10": {"on_each_member's_sign": {"agree": 4, "disagree": 0}, "on_each_pair's_order": {"agree": 5, "disagree": 0, "too_close_to_tell": 1}, "mean_difference": -0.04, "mean_absolute_difference_as_percent_of_the_mean_size": 18.8, "mean_absolute_difference_in_changes_between_members_as_percent_of_their_mean_size": 5.2}, "ωB97M-V against r²SCAN+rVV10": {"on_each_member's_sign": {"agree": 4, "disagree": 0}, "on_each_pair's_order": {"agree": 5, "disagree": 0, "too_close_to_tell": 1}, "mean_difference": -0.0425, "mean_absolute_difference_as_percent_of_the_mean_size": 20.0, "mean_absolute_difference_in_changes_between_members_as_percent_of_their_mean_size": 4.7}, "RPBE against r²SCAN+rVV10": {"on_each_member's_sign": {"agree": 4, "disagree": 0}, "on_each_pair's_order": {"agree": 5, "disagree": 0, "too_close_to_tell": 1}, "mean_difference": 0.0725, "mean_absolute_difference_as_percent_of_the_mean_size": 34.1, "mean_absolute_difference_in_changes_between_members_as_percent_of_their_mean_size": 7.9}}}]}